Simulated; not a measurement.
{"formula": "NaF", "space_group": "Fm-3m", "property": "the band gap in LAK, TASK, mTASK or HLE17, semilocal stand-ins for a hybrid", "method": {"name": "a meta-GGA made for gaps, starting from the crystal as relaxed in r²SCAN", "program": "VASP 6.6.1", "settings": {"functional": "HLE17"}, "run_in": "HLE17", "in_general": "Each meta-GGA is self-consistent on the ground state's structure and magnetic order, without spin–orbit coupling. In our tests against measured gaps, mean errors for s–p semiconductors and wide-gap insulators were: TASK +0.1 and −0.5 eV, mTASK +0.4 and +0.5, LAK −0.2 and −2.4, HLE17 −0.3 and −1.7, and r²SCAN −0.6 and −2.5. All were low for oxides with empty d shells, and TASK averaged −0.7 in oxides and fluorides. VASP gives the levels, and our own scripts find the band edges. Any check in GPAW calls Libxc through a wrapper of our own for LAK and HLE17, and makes some of its PAW files afresh.", "caveats": ["HLE17's authors scaled its exchange and correlation empirically, partly to match semiconductors' measured band gaps, and this crystal may have been among those used."]}, "structure": {"cell": {"a": 4.594}, "sites": [["Na", "4a", 0, 0, 0], ["F", "4b", 0.5, 0.5, 0.5]], "relaxed_in": "r²SCAN", "starting_structure": "a measured one from the Crystallography Open Database"}, "values": {"band_gap_in_HLE17_in_eV": 8.43, "excess_of_the_least_direct_gap_over_the_band_gap_in_HLE17_in_eV": 0}, "notes_on_the_results": {"notes": ["Band gap in HLE17, by VASP, on the structure that r²SCAN gave: 8.43 eV, direct, at Γ.", "Band gap in r²SCAN itself, by our DFT code in the ground state: 7.28 eV, direct, at Γ."]}, "run_times": {"this_calculation": ["VASP, HLE17 ground state and band-edge search (2 atoms, 7×7×7 k-mesh): 22 s on 16 vCPUs (AMD EPYC)."]}}